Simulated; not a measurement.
{"formula": "KYbSiS4", "space_group": "P2_1", "property": "relaxed structure and ground state", "method": {"name": "vdW-DF3-opt2", "program": "VASP 6.6.1", "in_general": "The crystal is relaxed with density functional theory in VASP, a plane-wave PAW code, using vdW-DF3-opt2, a nonlocal van der Waals functional, with spin. DFT starts from a learned potential's guess (PET-MAD or PET-OMat) where that lies near the starting structure, and from the starting structure too where the guess goes far. A few collinear magnetic orders are tried wherever a moment survives, and the relaxation keeps the starting symmetry unless such an order lowers it. All this is at 0 K, for perfectly ordered crystals, without zero-point energy, spin–orbit coupling or a Hubbard U. VASP gives the energies, forces and stresses, and our own optimiser moves the atoms and the cell, with the stress corrected for the finite cutoff.", "caveats": ["The ground state's runs didn't search the filling of the open d or f shell, so a state of lower energy, perhaps with a gap, may have been missed."]}, "notes": ["Yb's 4f electrons are in the valence. Functionals often place such levels poorly, and we haven't tested vdW-DF3-opt2 on them."], "caution": "Some of these results are doubtful; see the notes after them.", "structure": {"cell": {"a": 6.388, "b": 6.456, "c": 8.462, "beta": 108.03}, "sites": [["K", "2a", 0.2317, 0, 0.436], ["Yb", "2a", 0.2671, 0.9722, 0.9457], ["Si", "2a", 0.2806, 0.5167, 0.1794], ["S", "2a", 0.0759, 0.5685, 0.9311], ["S", "2a", 0.0863, 0.5181, 0.3402], ["S", "2a", 0.4721, 0.2525, 0.7738], ["S", "2a", 0.4816, 0.2456, 0.2089]], "relaxed_in": "vdW-DF3-opt2", "starting_structure": "a measured one from the Crystallography Open Database", "before_relaxation": {"space_group": "P2_1", "cell": {"a": 6.316, "b": 6.557, "c": 8.571, "beta": 108.09}, "sites": [["K", "2a", 0.2301, 0, 0.4358], ["Yb", "2a", 0.2693, 0.9786, 0.9505], ["Si", "2a", 0.2821, 0.5157, 0.174], ["S", "2a", 0.0746, 0.5715, 0.931], ["S", "2a", 0.0833, 0.5148, 0.3298], ["S", "2a", 0.4751, 0.2507, 0.7815], ["S", "2a", 0.4825, 0.2515, 0.2002]]}}, "values": {"volume_Å3_per_atom": 23.7, "density_g_per_cm3": 3.69, "formation_energy_eV_per_atom": -1.326, "band_gap_eV": 0.0, "magnetic_order": "ferromagnetic", "net_spin_moment_μB_per_formula_unit": 0.94, "largest_atomic_spin_moment_μB": 0.55}, "measured": ["Measured at 298 K: a = 6.316 Å, b = 6.557 Å, c = 8.571 Å and β = 108.09° (Zeitschrift für Kristallographie - New Crystal Structures 220, 293, 2005; COD 8102900). The relaxed volume is 1.6% smaller. In the measured cell, the relaxed fractional coordinates put every atom within 0.09 Å of its measured place."], "notes_on_the_results": {"notes": ["Relaxed KYbSiS₄: space group P2_1, 14 atoms in the primitive cell, 23.70 Å³ per atom, 3.69 g/cm³", "Neighbours: K has 8 S at 3.15 to 3.50 Å [1 more S at 4.18 Å]. Yb has 7 S at 2.77 to 2.88 Å. Si has 4 S (1 at 2.11, 1 at 2.13 and 2 at 2.14 Å) [SiS₄ tetrahedron, angles 100 to 115°]. S1 has 1 Si at 2.13 Å, 2 Yb at 2.77 and 2.86 Å and 1 K at 3.15 Å. S2 has 1 Si at 2.11 Å, 1 Yb at 2.77 Å and 3 K (1 at 3.18, 1 at 3.28 and 1 at 3.50 Å). S3 and S4 have 1 Si at 2.14 Å, 2 Yb at 2.78 to 2.88 Å and 2 K at 3.24 to 3.42 Å. The shortest Yb–Si distance is 3.34 Å and K–Si 3.75 Å.", "DFT ends in this structure both from the starting structure and from a learned potential's guess.", "Formation energy: −1.326 eV per atom, from bcc K (space group Im-3m), fcc Yb (space group Fm-3m), Si (space group Fd-3m) and orthorhombic S₈ (space group Fddd).", "Magnetism: undecided, since the lowest states are too close to rank with confidence. One has opposed spins and no net moment, and the results here are for another, which is ferromagnetic, with a net moment of 0.94 μB per formula unit (μ₀M = 0.066 T). The moments within atomic spheres, whose radii are about 0.4 of each atom's shortest bond and so grow with it, are Yb 0.55, S1 0.05, S2 0.04, S3 0.06, S4 0.07 μB.", "This is the lowest state found from 11 collinear starts. On the structure relaxed from parallel spins, rougher runs with fewer k-points give the states these energies in meV per Yb, by the share of Yb–Yb pairs that are opposed: half at 4.29 Å, half at 4.98 Å and half at 7.95 Å, −2.4; parallel, 0; all at 4.29 Å, all at 4.98 Å and all at 7.95 Å, +0.3; none at 4.29 Å, none at 4.98 Å and all at 7.95 Å, +1.3. With each relaxed and with the full k-points, the best other state lies 1.2 meV per Yb higher. The list leaves out further states, from +2.4 up.", "Band gap (vdW-DF3-opt2): none, so it is a metal. The density of states at the Fermi level, averaged over about 0.1 eV, is 0.98 per eV per atom. Its spin polarisation is 80%, in favour of the minority spin. It is on the verge of being a half-metal, and isn't counted as one: the majority spin has a gap of 3.08 eV, with the Fermi level within 0.05 eV of its lower edge."]}, "run_times": {"this_calculation": ["VASP, vdW-DF3-opt2 single point, 11 runs (14 atoms): from 2.4 min (18 k-points, spin-polarised, light settings) to 14 min (150 k-points, spin-polarised) on 16 vCPUs, summing to 64 min.", "VASP, vdW-DF3-opt2 single point, 9 runs (28 atoms, spin-polarised): from 5.2 min (40 k-points, light settings) to 64 min (75 k-points) on 32 vCPUs, summing to 2.4 h.", "The learned potential PET-OMat, finite-difference Hessian to precondition DFT's relaxation, 7 runs: from 9 s (14 atoms) to 15 s (28 atoms) on 4 vCPUs, summing to 78 s.", "VASP, vdW-DF3-opt2 relaxation, 6 runs (14 atoms, spin-polarised): from 19 min (72 k-points, 3 steps) to 1.9 h (60 k-points, 13 steps) on 16 vCPUs, summing to 4.5 h.", "VASP, vdW-DF3-opt2 relaxation (28 atoms, 36 k-points, spin-polarised, 3 steps): 4.4 h on 32 vCPUs (AMD EPYC).", "VASP, vdW-DF3-opt2 single point with band energies (14 atoms, 150 k-points, bands at 184 k-points, spin-polarised): 23 min on 16 vCPUs (AMD EPYC).", "Together these used 313 vCPU-hours."]}}